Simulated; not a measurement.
{"formula": "SrPdZn2Sn", "space_group": "Imm2", "property": "orbital make-up of the electronic states", "method": {"name": "r²SCAN, with Löwdin's projections of the states", "program": "our DFT code", "known_error": "In our tests on 61 crystals, our DFT code and VASP agreed within 0.05 eV on a centre and 1 point on a share nine times in ten, but another choice of orbitals often changes a share by 10 to 60% of itself, and typically moves a centre by 0.1 eV, or by 0.3 for an early metal's d and 0.7 for a metal's p."}, "notes": ["Our DFT code projects the states on free atoms' orbitals, made orthogonal by Löwdin's method, and our own script averages over energy, so counts and shares are approximate.", "A shell's centre is the mean energy of the middle 80% of its filled states, over all its element's atoms, and its marks are the means around their 10% and 90% points. Its count includes its share of the bonds, so a formally empty shell has one too.", "In our tests against measurement (in arXiv:1505.05245 and arXiv:2007.11150), r²SCAN put the d states of Zn and Cd 1.6 to 3.2 eV too high.", "Energies are from the Fermi level, and states are counted down to −12 eV, or −17 for Zn 3d, Sn 5s and Sn 5p. A shell may have gaps between its marks, so its centre is a mean and needn't be a level. Weight in a distant band can pull a mark far out, and the centre too.", "Densities of states are of both spins, and are converged to about 5%, except beside narrow peaks and in dips. Those at the Fermi level are averaged over about 0.1 eV, so beside a steep edge they take in its tail.", "The rest of the states lies in shells that aren't named, such as most elements' outer s, or in no orbital, as between the atoms. Most metals' empty p shells aren't projected on, so their neighbours' counts and shares take in part of that weight.", "The empty d shell of Sr is projected on for the shares, and not for the counts.", "The d shell of Sr is wide enough to take in part of the neighbours' states, so its weight at the Fermi level can be too high.", "These states are calculated without spin–orbit coupling, which would split Sn 5p."], "structure": {"cell": {"a": 4.594, "b": 4.653, "c": 10.28}, "sites": [["Sr", "2a", 0, 0, 0], ["Pd", "2b", 0, 0.5, 0.2496], ["Zn", "2a", 0, 0, 0.6399], ["Zn", "2b", 0, 0.5, 0.7403], ["Sn", "2a", 0, 0, 0.3752]], "relaxed_in": "r²SCAN", "starting_structure": "a calculated one from the Alexandria database"}, "values": {"filled_shells": {"Pd 4d": {"electrons_per_atom": 9.6, "centre_eV": -2.98, "lower_mark_eV": -4.1, "upper_mark_eV": -1.7}, "Zn 3d": {"electrons_per_atom": 10.0, "centre_eV": -7.44, "lower_mark_eV": -7.8, "upper_mark_eV": -7.1}, "Sn 5s": {"electrons_per_atom": 1.7, "centre_eV": -7.55, "lower_mark_eV": -9.1, "upper_mark_eV": -2.4}, "Sn 5p": {"electrons_per_atom": 3.7, "centre_eV": -2.53, "lower_mark_eV": -5.5, "upper_mark_eV": -0.5}}, "states_at_the_fermi_level_per_eV_per_atom": 0.37, "mean_states_per_eV_per_atom_in_ranges_from_the_fermi_level": {"−1.5 to 0 eV": 0.47, "−0.3 to 0 eV": 0.36, "0 to 0.3 eV": 0.41, "0 to 1.5 eV": 0.37}, "shares_at_the_fermi_level_percent": {"Sn 5p": 31, "Sr 4d": 27, "Pd 4d": 12, "Sn 5s": 2, "Zn 3d": 1, "the rest": 27}, "states_at_the_fermi_level_per_eV_per_atom_of_its_element": {"Sr 4d": 0.49, "Pd 4d": 0.23, "Zn 3d": 0.009, "Sn 5s": 0.041, "Sn 5p": 0.56}}, "ground_state": {"method": "r²SCAN", "program": "our DFT code", "energy_above_hull_meV_per_atom": 134, "magnetic_order": "none"}, "notes_on_the_results": {"notes": ["Within 1.5 eV of the Fermi level the density of states, per eV and atom and averaged over about 0.1 eV, is highest (0.64) at −1.15 eV. Within 1.5 eV of the Fermi level it is lowest (0.32) at the upper end of that range."]}, "run_times": {"this_property": ["Our DFT code, r²SCAN single point with density of states, 2 runs (5 atoms, 9×9×9 k-mesh, 16×16×16 k-mesh for the density of states): 23 to 62 s each on 16 vCPUs.", "Of these, the runs added for the analysis of the shells (methods run: r²SCAN) used 6.1 vCPU-minutes.", "Of these, the runs added for the analysis of the Fermi level (methods run: r²SCAN) used 17 vCPU-minutes.", "A calculation may also rest on runs that weren't added for it."]}}